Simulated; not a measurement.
{"step": "N2H4* → 2 NH2*", "covered_by": "PhEt*, 2 in the cell, or 1.2 a nm²", "abbreviations": {"PhEt": "ethylbenzene, C8H10"}, "face": "Mo(321)", "about": "Part of a network of reactions for the thermal atomic layer deposition of Mo on itself. The slab was cut from the crystal at rev-vdW-DF2's lattice (a = 3.149 Å), and is 8.2 Å thick, with its lowest 45% of atoms held. It has narrow (110) terraces, between close-packed steps. In rev-vdW-DF2's tests of this slab with Cl, CO and an adatom, a finer k-mesh than the energies' moved an energy of adsorption by up to 0.02 eV (0.9%), a wider cell (where the site was the same) by 0.010 eV (0.5%), and more held layers by 0.007 eV (0.4%), where the percentages are of those energies' mean size.", "method": "Plane-wave PAW DFT in our DFT code. rev-vdW-DF2 made the structures and vibrations, from starts that learned potentials proposed, and r²SCAN+rVV10, optB88-vdW and RPBE are single points on those structures. optB88-vdW is close kin to rev-vdW-DF2, so their agreement shows little. RPBE has no dispersion, so it binds large fragments too weakly, to the slab and to each other. A star marks what is adsorbed. Energies are electronic, with no zero-point energy unless they say so. PET-MAD ran with D3 dispersion. The slab is Mo99, with its lowest 45 atoms held, in a cell of 1.67 nm² by 27.5 Å, with a dipole correction. Its k-mesh is 2×2 shifted for structures and 2×2 shifted for energies, which are extrapolated from a Gaussian smearing of 0.2 eV. Each energy had a search for lower electronic states. rev-vdW-DF2's also tested for a magnet, and the other methods have spin only where it found one. In a bond or a structure the slab's atoms are marked (s) and the layer's (l), and z is from the slab's highest atom under the layer alone. Atoms count as bonded within 1.22 times the sum of their covalent radii plus 0.1 Å, and hollows of different stacking aren't told apart. Wavenumbers are with the slab held still, so by the reduced mass the stretch of a bond to one of its atoms is too low, by up to about half where that atom is much the lighter. The layer is held still too, so the stretch of a heavy atom's bond to one of its light atoms can be several times too low. The layer's copies are spectators, and whatever the equation names is added to them. Every structure has that same count, which stay whole on the slab but are arranged anew, and its energy is taken against the layer alone, as its own search arranged it, which needn't be the lowest way. What is added can squeeze the spectators into the rest of a small cell, which can cost more than on a wide face at this coverage. Only a metal atom that is added, bare or in a complex, may bond to spectators, and not if one of its ligands is their like. Any other bond to one counts as another species, and so as another step. Whether such a layer would form, or last at a process's temperature, isn't tested here. Each reactant and product is at its lowest found, in a cell of its own with the whole layer.", "the_layer_alone_in_rev-vdW-DF2": {"copies_by_their_bonds": {"C to 1 Mo (×2); C to 2 Mo (×4)": 1, "C to 1 Mo (×3); C to 2 Mo (×4); H to 1 Mo": 1}}, "search": "The learned potential PET-MAD began 18 scans and 40 guesses with the bonds half made, tried tops in 112 further arrangements of the spectators, and refined the lowest. DFT tried 3 of its lowest paths, and a lower one may exist. Moves between sites, of the spectators too, are taken to be faster than the step.", "known_errors": ["Against 15 barriers of small molecules on Ru, Rh, Ir and NiAl, derived from measurements (three are those of functionals that match molecular beams, one of them RPBE), the mean absolute error was 0.41 eV (46% of the mean size) in rev-vdW-DF2, 0.50 (55%) in r²SCAN+rVV10, 0.35 (39%) in optB88-vdW and 0.16 (18%) in RPBE. On average rev-vdW-DF2 put the 7 from the gas 0.56 eV (77%) too low, the 5 splittings on the surface 0.29 eV (31%) too low and the 3 recombinations 0.28 eV (22%) too high. In rev-vdW-DF2, 29 differences between them of over 0.2 eV (0.87 on average) were 58% off, and 86% had the right sign. So rev-vdW-DF2 missed our pass mark (0.2 eV and 25%, with differences under 50% off and 85% right in sign). RPBE met it. Trends between faces are barely tested. No measured case had a halogen, a precursor or a large ligand, or was on Mo or a silicide.", "That check is of clean faces. Among spectators only two values were checked, water's binding among O on Ru and CO's barrier to burning among O on Rh (with 0.44 of a layer, against the measured 0.5), and the mean absolute error was 0.18 eV (20% of the mean size) in rev-vdW-DF2, 0.33 (37%) in r²SCAN+rVV10, 0.18 (21%) in optB88-vdW and 0.27 (30%) in RPBE. These are too few for a pass.", "A lower arrangement may exist. A fragment that is no step's reactant has seldom had such a start.", "Of 161 random states and tops on covered faces, a search twice as long from another seed found one lower by over 0.1 eV for 29 (18%), by 1.12 eV at most, and only a higher one for 25. It found one for 1 of the 2 that had none.", "In 14 random cases with no spin in the narrower cells, VASP's r²SCAN+rVV10 gave the saddles' heights over their two ends within 0.008 eV of this program's on average (1.0% of their mean size), and 0.04 eV at worst."], "outcome": "The top is a saddle that was converged on DFT's forces, with a negative curvature along its mode. DFT relaxations from its two sides gave the structures before and after it. Those could stop at 0.05 eV/Å, so either may be a shelf and no true minimum.", "top_above_the_reactants_eV": {"covered": {"rev-vdW-DF2": 0.15, "r²SCAN+rVV10": 0.19, "optB88-vdW": 0.11, "RPBE": 0.11, "range": "0.08 eV, 57% of their mean size (0.08 eV without RPBE)"}, "clean": {"rev-vdW-DF2": 0.15, "r²SCAN+rVV10": 0.21, "optB88-vdW": 0.12, "RPBE": 0.12}}, "top_above_the_free_molecule_eV": {"covered": {"rev-vdW-DF2": -1.56, "r²SCAN+rVV10": -1.65, "optB88-vdW": -1.63, "RPBE": -0.7, "range": "0.95 eV, 69% of their mean size (0.09 eV without RPBE)", "signs": "agree"}, "clean": {"rev-vdW-DF2": -1.72, "r²SCAN+rVV10": -1.85, "optB88-vdW": -1.73, "RPBE": -1.02}}, "top_above_the_products_eV": {"covered": {"rev-vdW-DF2": 3.7, "r²SCAN+rVV10": 4.03, "optB88-vdW": 3.68, "RPBE": 3.87, "range": "0.35 eV, 9% of their mean size (0.35 eV without RPBE)"}, "clean": {"rev-vdW-DF2": 3.62, "r²SCAN+rVV10": 3.94, "optB88-vdW": 3.64, "RPBE": 3.62}}, "reaction_energy_eV": {"covered": {"rev-vdW-DF2": -3.55, "r²SCAN+rVV10": -3.84, "optB88-vdW": -3.57, "RPBE": -3.76, "range": "0.29 eV, 8% of their mean size (0.29 eV without RPBE)", "signs": "agree"}, "clean": {"rev-vdW-DF2": -3.47, "r²SCAN+rVV10": -3.73, "optB88-vdW": -3.52, "RPBE": -3.5}}, "rise_of_the_top_from_the_clean_face_eV": {"rev-vdW-DF2": 0.16, "r²SCAN+rVV10": 0.2, "optB88-vdW": 0.11, "RPBE": 0.32, "range": "0.21 eV, 106% of their mean size (0.09 eV without RPBE)", "signs": "agree"}, "rates": {"about": "By transition-state theory, at kT/h over the highest in free energy of the top and the two sides, with no tunnelling, diffusion or count of equivalent paths. Where two fragments meet, a constant is per site, and is to be multiplied by both coverages. The adsorbate's atoms vibrate harmonically on a rigid slab, with imaginary modes and those under 50 cm⁻¹ raised to that, which understates the entropy of what is loosely bound. They leave out the layer's own vibrations and the entropy of its arrangements.", "°C": [200, 300, 400], "forward": {"rev-vdW-DF2_zero_point_change_to_the_top_eV": -0.08, "rev-vdW-DF2_prefactor_over_the_top_at_300_°C_per_s": "1.7e+13", "log10_rate_constant_per_s": {"rev-vdW-DF2": [12.5, 12.7, 12.8], "r²SCAN+rVV10": [12.1, 12.3, 12.5], "optB88-vdW": [12.9, 13.0, 13.1], "RPBE": [12.9, 13.0, 13.1], "range": [0.8, 0.7, 0.6], "range_without_RPBE": [0.8, 0.7, 0.6]}}, "backward": {"rev-vdW-DF2_zero_point_change_to_the_top_eV": 0.02, "rev-vdW-DF2_prefactor_over_the_top_at_300_°C_per_s": "1.7e+13", "log10_rate_constant_per_s": {"rev-vdW-DF2": [-26.4, -19.4, -14.6], "r²SCAN+rVV10": [-29.9, -22.4, -17.1], "optB88-vdW": [-26.2, -19.3, -14.5], "RPBE": [-28.2, -20.9, -15.8], "range": [3.7, 3.1, 2.6], "range_without_RPBE": [3.7, 3.1, 2.6]}}, "from_the_gas": {"about": "Of an ideal gas that is trapped at every collision, and then either leaves or takes this step, on 15 sites a nm². It assumes a free way to where the path begins, which may be a ready hole in the layer, so the real chance may be orders of magnitude lower.", "collisions_per_site_and_s_at_10_Pa": [14000.0, 13000.0, 12000.0], "log10_chance_per_collision_if_the_way_in_is_free": {"rev-vdW-DF2": [0.0, 0.0, 0.0], "r²SCAN+rVV10": [0.0, 0.0, 0.0], "optB88-vdW": [0.0, 0.0, 0.0], "RPBE": [0.0, 0.0, 0.0], "range": [0.0, 0.0, 0.0], "range_without_RPBE": [0.0, 0.0, 0.0]}}}, "in_rev-vdW-DF2": {"apart": {"N2H4*": "N to 1 Mo (×2)", "NH2*": "N to 2 Mo"}, "along_the_path": {"before": {"eV_against_the_top_on_the_structures_mesh": -0.15, "parting_N1–N4_Å": 1.47, "bonded": "N to 1 Mo (×2)"}, "top": {"eV_against_the_top_on_the_structures_mesh": 0.0, "parting_N1–N4_Å": 1.68, "bonded": "N to 1 Mo (×2)"}, "after": {"eV_against_the_top_on_the_structures_mesh": -3.35, "parting_N1–N4_Å": 5.22, "bonded": "N to 2 Mo (×2)"}}, "at_the_top": {"bonds_to_the_slab_Å": {"N1–Mo(s)": [2.18], "N4–Mo(s)": [2.19]}, "own_bonds_Å": {"N1–H2": 1.03, "N1–H3": 1.03, "N1–N4": 1.68, "N4–H5": 1.03, "N4–H6": 1.03}, "bader_charge_e": -0.14, "bader_charges_e": {"N1": -0.82, "H2": 0.37, "H3": 0.39, "N4": -0.82, "H5": 0.36, "H6": 0.38}, "work_function_eV": {"the_layer_alone": 3.6, "with_it": 3.2}, "wavenumbers_cm-1": "539i 71 97 150 365 384 436 464 918 961 980 1057 1443 1478 3267 3307 3380 3415", "to_the_nearest_spectators_Å": ["H3–H(l) 2.36", "H6–H(l) 3.65"], "structure_Å": "N1 0.00 0.00 2.02; H2 0.15 -0.68 2.77; H3 -0.76 0.64 2.29; N4 1.41 0.91 1.97; H5 1.93 0.70 2.83; H6 1.08 1.89 2.02; Mo(s) -0.05 -0.74 -0.03; Mo(s) 2.36 0.66 0.01; H(l) -2.69 1.99 2.15; H(l) 1.66 5.49 1.99"}}, "notes": ["Some of the clean face's values are from a cell of another width."], "doubts": ["The barrier to getting through the layer from the gas has no estimate here, and may be what limits this step."], "run_times": ["a search for a fragment's layers with the learned potential PET-MAD (225 atoms): 5,498 s on 16 vCPUs (AMD EPYC).", "anneals by molecular dynamics, and relaxations with a learned potential, and not DFT (135 atoms): 91 s on one shared H100.", "relaxations with a learned potential, and not DFT (135 atoms): 1 s on one shared H100.", "rev-vdW-DF2 relaxation of a slab in our DFT code, 4 runs (135 atoms): 321 to 758 s each on 16 vCPUs (AMD EPYC, Intel Xeon).", "rev-vdW-DF2 single point on a slab in our DFT code, with a search for lower electronic states, 3 runs (135 to 141 atoms): 79 to 2,868 s each on 16 vCPUs (AMD EPYC, Intel Xeon).", "a search for a fragment's poses with the learned potential PET-MAD (105 atoms): 317 s on 16 vCPUs (Intel Xeon).", "a search for a step's saddles with the learned potential PET-MAD, 2 runs (105 to 141 atoms): 922 to 1,607 s each on 16 vCPUs (AMD EPYC).", "a search for a fragment's poses among spectators with the learned potential PET-MAD (141 atoms): 385 s on 16 vCPUs (AMD EPYC).", "rev-vdW-DF2 search for a saddle and its ends in our DFT code, with the learned potential PET-MAD choosing the steps (141 atoms): 2,037 s on 16 vCPUs (AMD EPYC).", "r²SCAN+rVV10 single point on a slab in our DFT code, with a search for lower electronic states, 2 runs (135 to 141 atoms): 472 to 502 s each on 16 vCPUs (AMD EPYC, Intel Xeon).", "optB88-vdW single point on a slab in our DFT code, with a search for lower electronic states, 2 runs (135 to 141 atoms): 82 to 86 s each on 16 vCPUs (AMD EPYC, Intel Xeon).", "RPBE single point on a slab in our DFT code, with a search for lower electronic states, 2 runs (135 to 141 atoms): 60 to 67 s each on 16 vCPUs (AMD EPYC).", "rev-vdW-DF2 force constants of an adsorbate by finite differences in our DFT code (141 atoms): 2,500 s on 16 vCPUs (Intel Xeon)."]}